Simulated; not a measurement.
{"material": "P6₃/mmc AlTi₄N₃(0001) on Fm-3m Th(100)", "family": "joints between two conductors", "design": {"substrate": "Th", "film": "AlTi4N3", "fit": 1}, "method": "One abrupt interface between two stoichiometric slabs in vacuum, at 0 K, with the film strained to the substrate. Indices are on the axes of each space group's standard setting. Each crystal was relaxed beforehand in r²SCAN+rVV10 in VASP. The learned potential PET-MAD ranked its faces and endings, and with D3 chose the arrangement, and but for magnetic metals and some other magnets set the film's thinning and inner displacements and each slab's far face, which DFT holds as they are. r²SCAN+rVV10 in our DFT code (PAW, 480 eV, dipole correction) relaxed up to 6 Å on each side of the interface, and the same atoms of each slab alone, for up to three pairs of endings. The values are those of the pair with the highest work of separation less the cost of its two cuts, which is the potential's less what the bare slabs gain in DFT.", "check_against_measurements": {"summary": "The works were compared with published values for 30 pairs. The 6 pairs of solid elements, whose values rest on estimated surface energies, were 0.27 J/m² off (root mean square), but the 24 of a metal on a carbide, nitride or boride, mostly measured as liquid drops and then raised by 28% (the median by which the solid metals' calculated surface energies exceed their liquids' measured surface tensions), were 1.3 J/m² too high on average, and their differences hardly beat predicting none (1.15 against 1.26 J/m²). The work functions of 41 faces, nearly all of elements, were 0.31 eV off, and 0.11 eV too low on average. Works between other compounds, and the distance, are unchecked. About a fifth of the library was added after this comparison: most of its magnets, ordered alloys and semimetals, every crystal of over 24 atoms, and those with Pr, Nd or a noble gas.", "properties": {"work of separation": {"bar": "missed, with an error in a change of 1.18 J/m², against a bar of 0.45 and 1.44 for predicting no change", "least_change_taken_as_resolved": "1.45 J/m²"}, "contact potential": {"bar": "missed, with an error in a change of 0.41 eV, against a bar of 0.30 and 0.82 for predicting no change", "least_change_taken_as_resolved": "0.45 eV"}}}, "warnings": ["Nothing tests how far the two crystals would react in time, or whether this interface could be grown. Other faces, endings or oxygen contents can give very different values."], "substrate": {"formula": "Th", "space_group": "Fm-3m", "lattice_lengths_A": [5.022, 5.022, 5.022], "face": "(100)", "cells_in_the_ending": 1, "outer_planes_before_relaxing": "Th, Th at 2.5 Å", "bare_work_function_eV": 3.59}, "film": {"formula": "AlTi4N3", "space_group": "P6_3/mmc", "lattice_lengths_A": [2.978, 2.978, 23.392], "face": "(0001)", "cells_in_the_ending": 1, "outer_planes_before_relaxing": "Ti, N at 1.2 Å, Ti at 2.4 Å", "on_the_relaxed_bare_face": "each element's outermost atom lies at a depth of 0.0 Å for Ti, 1.1 Å for N and 9.5 Å for Al", "note": "The lattice lengths are the unstrained crystal's, and the bare levels the strained film's.", "bare_work_function_eV": 4.9}, "fit": "5 cells of AlTi₄N₃(0001) on 3 of Th(100), with [1-100] along [001], in 37.8 Å² and 55 atoms; the film is strained by +1.2% and −2.7% in the plane and +0.6% along its normal", "values": {"work_of_separation_J_per_m2": 3.27, "shortest_distance_across_A": 2.82, "contact_potential_eV": 1.31}, "standard_errors": {}, "definitions": {"work_of_separation_J_per_m2": "The energy to part the interface into two relaxed slabs, with the film still strained.", "shortest_distance_across_A": "The shortest distance between an atom of the substrate and one of the film.", "contact_potential_eV": "The film's work function less the substrate's, on the bare faces that join."}, "search": ["the learned potential PET-MAD, with D3's dispersion, relaxed 32 placings of 2 pairs of endings, and has a work of separation of 3.33 J/m² for this one", "AlTi₄N₃ ends, before relaxing and in one cell of its face, in Ti, N at 1.2 Å, Ti at 2.4 Å"], "other_endings": ["in the same DFT with AlTi₄N₃ ending in Al, Ti at 2.2 Å, which ranks 0.81 J/m² behind: contact potential +0.47 eV and work of separation 2.51 J/m², with a bare work function of 4.06 eV for AlTi₄N₃ and Al–Th nearest across (its joined cell's furthest atom, of Al, moved 0.22 Å)"], "bonding": "shortest distance across 2.82 Å (Ti–Th, the film's atom first); contacts within 1.17 times their covalent radii and 0.7 Å of both atoms' shortest: Ti–Th 18.5 per nm² at 2.82–3.64 Å", "structure": {"cell_A": [[3.551, 3.551, 0.0], [-7.102, 3.551, 0.0], [0.0, 0.0, 35.84]], "symbols": "Th Th Th Th Th Th Th Th Th Th Th Th Th Th Th Al Ti N Ti N Ti N Ti Al Ti N Ti N Ti N Ti Al Ti N Ti N Ti N Ti Al Ti N Ti N Ti N Ti Al Ti N Ti N Ti N Ti", "substrate_atoms": 15, "positions_from_the_learned_potential_A": [[-3.55, 3.56, 7.05], [-1.77, 5.33, 9.37], [-3.55, 3.55, 11.72], [-1.78, 5.33, 14.12], [-3.52, 3.57, 16.55], [0.0, 0.01, 7.05], [1.78, 1.78, 9.37], [0.0, 0.0, 11.72], [-5.32, 5.32, 14.12], [-3.56, 7.09, 16.6], [0.0, 3.56, 7.05], [-1.77, 1.78, 9.37], [0.0, 3.55, 11.72], [-1.76, 1.77, 14.12], [0.02, 3.58, 16.55], [-0.0, 2.13, 28.79], [0.48, 0.49, 26.56], [1.67, 1.68, 25.4], [0.02, 2.16, 24.2], [0.5, 0.51, 22.95], [1.7, 1.71, 21.71], [0.03, 2.2, 20.49], [0.55, 0.56, 19.41], [-2.14, 4.26, 28.79], [-1.65, 2.62, 26.56], [-0.46, 3.81, 25.4], [-2.11, 4.29, 24.2], [-1.63, 2.64, 22.95], [-0.45, 3.84, 21.67], [-2.09, 4.3, 20.45], [-1.62, 2.63, 19.26], [0.71, 4.97, 28.79], [1.19, 3.33, 26.56], [-1.17, 0.97, 25.4], [-2.82, 1.45, 24.2], [1.21, 3.36, 22.95], [-1.16, 1.0, 21.7], [-2.81, 1.47, 20.45], [1.25, 3.37, 19.38], [2.84, 2.84, 28.79], [-3.78, 4.75, 26.56], [-2.59, 5.94, 25.4], [2.86, 2.87, 24.2], [-3.75, 4.77, 22.95], [-2.56, 5.96, 21.7], [2.9, 2.9, 20.51], [-3.74, 4.81, 19.38], [-4.98, 3.55, 28.79], [-0.94, 5.46, 26.56], [-3.3, 3.1, 25.4], [-4.95, 3.58, 24.2], [-0.91, 5.48, 22.95], [-3.28, 3.11, 21.67], [-4.91, 3.59, 20.48], [-0.93, 5.49, 19.26]], "relaxed_positions_A": [[-3.55, 3.56, 7.05], [-1.77, 5.33, 9.37], [-3.55, 3.55, 11.72], [-1.79, 5.32, 14.24], [-3.56, 3.51, 16.75], [0.0, 0.01, 7.05], [1.78, 1.78, 9.37], [0.0, 0.0, 11.72], [-5.35, 5.31, 14.23], [-3.59, 7.08, 16.79], [0.0, 3.56, 7.05], [-1.77, 1.78, 9.37], [0.0, 3.55, 11.72], [-1.8, 1.76, 14.24], [-0.05, 3.53, 16.75], [-0.46, 1.64, 28.99], [0.03, 0.0, 26.76], [1.22, 1.19, 25.6], [-0.44, 1.67, 24.4], [0.04, 0.02, 23.15], [1.22, 1.22, 21.89], [-0.45, 1.71, 20.68], [0.06, 0.06, 19.61], [-2.59, 3.77, 28.99], [-2.1, 2.13, 26.76], [-0.91, 3.32, 25.6], [-2.57, 3.8, 24.4], [-2.1, 2.16, 23.14], [-0.92, 3.35, 21.85], [-2.55, 3.82, 20.64], [-2.08, 2.16, 19.44], [0.25, 4.48, 28.99], [0.74, 2.84, 26.76], [-1.62, 0.48, 25.6], [-3.28, 0.96, 24.4], [0.74, 2.87, 23.15], [-1.63, 0.51, 21.88], [-3.28, 0.99, 20.64], [0.78, 2.88, 19.56], [2.38, 2.35, 28.99], [-4.24, 4.26, 26.76], [-3.05, 5.45, 25.6], [2.4, 2.38, 24.4], [-4.22, 4.28, 23.15], [-3.04, 5.48, 21.88], [2.41, 2.41, 20.69], [-4.22, 4.33, 19.56], [-5.43, 3.06, 28.99], [-1.39, 4.97, 26.76], [-3.76, 2.61, 25.6], [-5.41, 3.09, 24.4], [-1.38, 5.0, 23.14], [-3.75, 2.63, 21.85], [-5.39, 3.1, 20.68], [-1.39, 5.03, 19.44]], "largest_force_eV_per_A": 0.066}, "run_times": ["structure search with the learned potential PET-MAD and D3 (55 atoms): 112 s on 16 vCPUs (AMD EPYC).", "r²SCAN+rVV10 relaxation of a slab in our DFT code, 4 runs (40 to 55 atoms): 41 to 346 s each on 16 vCPUs (Intel Xeon).", "r²SCAN+rVV10 single point of a slab in our DFT code, 4 runs (40 to 55 atoms): 29 to 70 s each on 16 vCPUs (AMD EPYC, Intel Xeon).", "r²SCAN+rVV10 relaxation of a slab in our DFT code (15 atoms): 256 s on 16 vCPUs (Intel Xeon).", "r²SCAN+rVV10 single point of a slab in our DFT code (15 atoms): 56 s on 16 vCPUs (AMD EPYC)."]}